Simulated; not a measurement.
{"step": "the O vacancy + H₂ → 2 H on its cations", "site": "a vacancy of O", "place": "5.5 Å into the amorphous HfO₂ from interface 2, amorphous InGaZn₄O₇ over amorphous HfO₂", "stack": "amorphous HfO₂ on amorphous InGaZn₄O₇", "series": ["the reactions of one O vacancy (at O72, a vacancy of O) in a stack of amorphous HfO₂ on amorphous InGaZn₄O₇, by the reagent", "the step the O vacancy + H₂ → 2 H on its cations, at the O vacancy of amorphous HfO₂ in a stack of amorphous HfO₂ on amorphous InGaZn₄O₇, by its depth at interface 2, amorphous InGaZn₄O₇ over amorphous HfO₂"], "model": "The clean cell has 263 atoms and is 11.0 × 11.0 Å in the plane. It repeats 14 Å of amorphous InGaZn₄O₇ and 12 Å of amorphous HfO₂, with no vacuum. The periodic stack has 14 Å of amorphous InGaZn₄O₇ and 12 Å of amorphous HfO₂, with two abrupt interfaces and no hydrogen. Both glasses were melted and quenched together, with walls to keep their cations from mixing, on the learned potential NEP89, and then annealed on the learned potential PET-MAD, while a restraint kept the layers from polarising along the normal. This one was chosen from 10 that r²SCAN relaxed, by their energies, gaps, built-in fields and odd coordinations. r²SCAN aged it by keeping whichever of 560 local disturbances lowered it, and relaxed its atoms and its period at a fixed area. It is one model of many possible local structures.", "method": "Plane-wave PAW DFT in our DFT code, with waves that fade out about a cutoff of 510 eV and end at 561, the one k-point (¼, ¼, ¼) and 0.01 eV of Gaussian smearing. A model of springs sketched routes for this step, with its possible partners and the sides from which they meet. PET-MAD and another learned potential followed those, and proposed 2 routes. The meta-GGA r²SCAN took a single point at each one's top, and relaxed the ends of each, with all atoms free in a fixed lattice. It ran a climbing-image nudged elastic band of five inner images on 2 of them, and the one with about the lowest top is given, with a preference for the named bonds and for low ends. The values in the screened hybrid HSE06, the double range-separated hybrid HISS, r²SCAN+rVV10 and the GGA RPBE are single points on r²SCAN's structures. The periodic images of each stage's fitted dipole are removed by this study's own model of layered dielectrics. Every functional's start, top and end were solved with a search for lower electronic states. This is one step at one site of one model, and another mechanism can be lower. The energies have no vibrations, tunnelling or temperature.", "known_errors": "Against 10 measured activation energies of H₂'s reaction with dangling bonds and of the H's loss, with zero-point terms, HSE06 was 0.35 eV off on average (16% of their size). That missed our marks, but beat predicting no change between like cases. The others' mean misses were: HISS 0.36 eV (17%), r²SCAN 0.39 eV (18%). At the Si and Ge of a channel, its barriers counted from H₂ in the gas were on average 0.33 eV too low (21%), and its energies to free an H atom 0.48 eV too high (18%). Some of the measured barriers count from H₂ dissolved in the oxide, which could move that first error by 0.1 eV (6%) either way. Those are all in Si, SiGe, SiC or SiO₂, and no other material's, passivant's or step's energy was checked. In 162 cases drawn at random, a wider search from another seed found a top over 0.1 eV lower in r²SCAN for 11, by up to 1.05 eV (65% of its barrier). In 124 cases, VASP's r²SCAN barrier on the same structures differed by 0.01 eV on average (0.9%).", "notes": ["In r²SCAN the start's H₂ is stretched, so it is bound to the site and not free.", "The hybrids' values are single points on r²SCAN's path.", "In HSE06, HISS, r²SCAN, r²SCAN+rVV10 and RPBE the start has two electrons in the stack's own bands, or on atoms further from the site. Its energy then may depend on this thin cell, so no barrier or reaction energy uses it.", "In HSE06, HISS, r²SCAN, r²SCAN+rVV10 and RPBE the top has an electron in the stack's own bands, or on atoms further from the site. Its energy then may depend on this thin cell, so no barrier or reaction energy uses it."], "conventions": "The reaction energy is the end's less the start's. Each is this route's own local minimum, with the reactants or the products side by side, and their lowest form can lie well under it. Atoms keep their numbers in the clean stack, but for added ones and the site's own H, which follow those, and z runs across the layers. Each near atom is given in one periodic image, so a bond may cross the cell's edge. An IAO charge is an atom's charge in our DFT code's intrinsic atomic orbitals.", "bonds_in_r²SCAN": {"broken": ["O82–Hf176", "Hf158–O210", "Hf164–H265", "Hf178–H264", "Hf179–O198", "Hf181–O251", "H264–H265"], "formed": ["Ga9–O241", "Zn37–O210", "O135–Hf166", "Hf144–O212", "Hf146–H264", "Hf146–H265", "Hf150–O196", "Hf164–H264", "Hf178–H265", "Hf181–H264"]}, "paths": {"r²SCAN": {"note": "These energies are of the electronic state that the band followed. With the atoms unmoved, the search for lower states lowered the top by 0.30 eV. Only the start, top and end were searched.", "distance_along_it_angstrom": [0.0, 0.97, 2.1, 2.96, 3.9, 5.09, 6.14], "uncorrected_energy_eV": [0.0], "lengths_angstrom": {"Ga9–O241": [2.56, 2.51, 2.41, 2.3, 2.2, 2.22, 2.23], "Zn37–O210": [3.09, 2.3, 2.25, 2.19, 2.15, 2.16, 2.16], "O82–Hf176": [2.49, 2.47, 2.78, 2.95, 3.01, 3.03, 3.08], "O135–Hf166": [3.32, 3.32, 3.33, 3.31, 3.18, 2.36, 2.2], "Hf144–O212": [3.11, 3.12, 2.85, 2.54, 2.45, 2.42, 2.38], "Hf146–H264": [3.07, 3.05, 2.91, 2.76, 2.7, 2.04, 2.04], "Hf146–H265": [2.52, 2.5, 2.27, 2.12, 1.96, 1.98, 2.0], "Hf150–O196": [2.99, 2.81, 2.59, 2.5, 2.44, 2.46, 2.48], "Hf158–O210": [2.36, 3.11, 3.16, 3.22, 3.26, 3.24, 3.25], "Hf164–H264": [2.34, 2.32, 2.4, 2.02, 1.87, 1.91, 1.9], "Hf164–H265": [2.15, 2.16, 2.56, 2.86, 3.48, 3.63, 3.23], "Hf178–H264": [2.42, 2.44, 2.4, 2.74, 2.89, 3.17, 3.62], "Hf178–H265": [2.66, 2.67, 2.5, 2.18, 1.98, 1.99, 1.97], "Hf179–O198": [2.5, 2.49, 2.55, 2.65, 2.72, 2.71, 3.0], "Hf181–O251": [2.18, 2.17, 2.7, 2.97, 3.1, 3.11, 3.02], "Hf181–H264": [2.9, 2.87, 2.52, 2.16, 1.96, 2.0, 1.98], "Hf181–H265": [2.41, 2.41, 2.24, 2.04, 1.98, 2.01, 1.96], "H264–H265": [0.79, 0.78, 0.76, 1.01, 1.77, 1.78, 1.79]}}}, "hydrogen's_vibrations_in_r²SCAN": {"moving_atoms_with_all_others_held": ["H264", "H265"], "harmonic_modes_per_cm": {"start": [573, 762, 878, 957, 1259, 3446], "top": [207, 749, 950, 1125, 1196, 1343], "end": [615, 969, 1394, 1522, 1638, 1864]}, "note": "The top's unstable mode needs atoms that are held here, so it isn't among these, and the top's zero-point term keeps a mode too many.", "zero_point_energy_to_add_eV": {"barrier": {"H": -0.143, "D": -0.101}, "reverse_barrier": {"H": -0.151, "D": -0.107}, "reaction_energy": {"H": 0.008, "D": 0.006}}}, "electrons_in_HSE06": {"gap of amorphous InGaZn₄O₇, eV": 2.47, "start": {"iao_charges": {"H264": 0.17, "H265": -0.1, "Hf181": 1.53, "Hf146": 1.59, "Hf164": 1.46, "Hf178": 1.49}}, "top": {"iao_charges": {"H264": -0.04, "H265": -0.1, "Hf181": 1.42, "Hf146": 1.55, "Hf164": 1.44, "Hf178": 1.45}, "hirshfeld_spins": {"H264": 0.19, "Hf164": 0.17, "H265": 0.12, "Hf146": 0.09}}, "end": {"iao_charges": {"H264": -0.24, "H265": -0.23, "Hf181": 1.39, "Hf146": 1.49, "Hf164": 1.46, "Hf178": 1.45}, "localised orbitals over the valence edge of amorphous InGaZn₄O₇": [{"eV": 0.58, "spin": "both", "filling": 1.0, "largest_shares": {"H264": 0.17, "H265": 0.16, "O237": 0.11, "O135": 0.09}}]}}, "ends_in_r²SCAN": {"start": [{"atom": "H264", "bonds_angstrom": {"H265": 0.792, "Hf178": 2.416}, "bond_angles_degrees": [99.5]}, {"atom": "H265", "bonds_angstrom": {"H264": 0.792, "Hf164": 2.149, "Hf181": 2.415}, "bond_angles_degrees": [93.5, 107.1, 120.2]}, {"atom": "Hf181", "bonds_angstrom": {"O233": 1.987, "O212": 1.994, "O82": 2.044, "O258": 2.057, "O251": 2.18, "H265": 2.415}}, {"atom": "Hf146", "bonds_angstrom": {"O211": 1.994, "O133": 2.038, "O135": 2.069, "O108": 2.121, "O212": 2.257, "O224": 2.338}}, {"atom": "Hf164", "bonds_angstrom": {"O218": 1.979, "O77": 2.056, "O135": 2.09, "O184": 2.103, "O219": 2.146, "H265": 2.149, "O233": 2.364, "O136": 2.78}}, {"atom": "Hf178", "bonds_angstrom": {"O205": 2.029, "O229": 2.054, "O258": 2.064, "O224": 2.093, "O194": 2.185, "O237": 2.203, "H264": 2.416, "O94": 2.694}}], "end": [{"atom": "H264", "bonds_angstrom": {"Hf164": 1.897, "Hf181": 1.979, "Hf146": 2.041}, "bond_angles_degrees": [108.5, 118.6, 128.0]}, {"atom": "H265", "bonds_angstrom": {"Hf181": 1.96, "Hf178": 1.974, "Hf146": 2.002}, "bond_angles_degrees": [110.9, 113.3, 134.5]}, {"atom": "Hf181", "bonds_angstrom": {"H265": 1.96, "O258": 1.968, "O233": 1.977, "H264": 1.979, "O82": 2.06, "O212": 2.125}}, {"atom": "Hf146", "bonds_angstrom": {"H265": 2.002, "O211": 2.023, "H264": 2.041, "O133": 2.143, "O108": 2.175, "O135": 2.185, "O212": 2.254, "O224": 2.622, "O184": 2.791}}, {"atom": "Hf164", "bonds_angstrom": {"H264": 1.897, "O218": 1.994, "O184": 2.046, "O77": 2.05, "O219": 2.105, "O135": 2.422, "O233": 2.675, "O136": 2.73}}, {"atom": "Hf178", "bonds_angstrom": {"H265": 1.974, "O229": 2.046, "O194": 2.067, "O205": 2.072, "O258": 2.075, "O224": 2.119, "O94": 2.415, "O237": 2.605}}]}, "near_atoms_in_r²SCAN_angstrom": {"start": {"H265": [-0.31, 0.03, -0.69], "H264": [-0.09, 0.75, -0.93], "Hf181": [1.03, -1.9, -1.22], "Hf146": [-1.46, -0.59, 1.47], "Hf178": [1.6, 1.22, 0.73], "O224": [-0.33, 1.46, 1.51], "O258": [2.08, -0.22, -0.66], "O212": [0.08, -1.95, 0.53], "O237": [1.9, -0.63, 1.9], "O194": [0.52, 2.26, -0.86], "O135": [-2.34, -1.21, -0.29], "O184": [-2.22, 1.44, -0.47], "Hf164": [-2.03, -0.01, -1.98], "O233": [-0.09, -1.16, -2.69], "Hf153": [-1.08, 3.07, 0.09], "O108": [-0.31, -0.91, 3.23], "O77": [-1.11, 1.57, -2.91], "O211": [-3.11, 0.35, 2.07], "O229": [2.07, 1.64, 2.69], "O213": [1.8, 0.98, -3.12], "O82": [2.78, -2.95, -1.07], "O205": [3.23, 2.14, -0.04], "Hf158": [0.8, 2.69, -2.97], "O133": [-2.37, -2.16, 2.39], "Hf179": [1.72, -0.11, 3.9], "O219": [-2.71, -1.94, -2.64], "O94": [1.51, 3.77, 1.6], "Hf156": [4.07, 0.42, -0.88], "Hf147": [0.32, 2.92, 3.17], "O218": [-3.86, 0.67, -2.29], "O251": [0.18, -3.75, -2.0], "O136": [-1.21, -0.37, -4.62], "Hf144": [-0.9, -4.84, 1.11], "Hf166": [-4.98, -0.35, 1.53], "O196": [2.09, 4.09, -1.98], "Hf176": [4.16, -2.67, -3.12], "O210": [0.46, 1.76, -5.12], "O198": [1.7, -0.56, 6.36], "Hf150": [3.35, 5.2, -4.46], "Zn37": [0.82, 0.32, -7.82], "O241": [4.17, -2.16, -6.52], "Ga9": [4.95, -2.56, -8.92]}, "top, those over 0.1 Å from the start": {"H265": [0.0, 0.0, 0.0], "H264": [-0.31, 0.18, -0.94], "Hf181": [0.99, -1.55, -0.89], "Hf178": [1.54, 1.38, 0.68], "O224": [-0.36, 1.59, 1.59], "O258": [2.16, 0.01, -0.75], "O212": [-0.12, -2.34, 0.67], "O237": [1.72, -0.73, 1.76], "O194": [0.51, 2.41, -0.82], "O184": [-2.15, 1.47, -0.55], "Hf164": [-1.96, -0.03, -2.08], "O233": [0.11, -1.33, -2.64], "Hf153": [-1.14, 3.14, 0.17], "O108": [-0.37, -0.86, 3.32], "O77": [-1.07, 1.57, -3.06], "O229": [2.12, 1.55, 2.64], "O213": [1.69, 1.07, -3.28], "O82": [2.52, -2.88, -0.83], "O205": [3.26, 2.24, -0.07], "Hf158": [0.72, 2.72, -2.85], "Hf179": [1.67, -0.12, 3.81], "O94": [1.52, 3.66, 1.57], "Hf156": [4.15, 0.53, -0.87], "O251": [-0.05, -3.96, -2.27], "O136": [-1.12, -0.51, -4.49], "Hf144": [-0.94, -4.7, 1.11], "O196": [2.13, 4.27, -2.15], "Hf176": [4.26, -2.59, -3.2], "O210": [0.67, 1.3, -5.74], "Hf150": [3.18, 5.07, -4.27], "Zn37": [0.84, 0.33, -7.7], "O241": [4.28, -2.32, -6.64]}, "end, those over 0.1 Å from the start": {"H265": [0.23, -0.07, 0.35], "H264": [-0.96, -0.9, -0.7], "Hf181": [0.93, -1.48, -0.82], "Hf146": [-1.44, -0.66, 1.27], "Hf178": [1.5, 1.43, 0.61], "O224": [-0.36, 1.7, 1.59], "O258": [2.19, 0.03, -0.75], "O212": [-0.18, -2.45, 0.72], "O237": [1.85, -0.89, 1.76], "O194": [0.46, 2.45, -0.85], "O135": [-3.07, -1.05, -0.13], "O184": [-2.11, 1.4, -0.49], "O233": [0.27, -1.25, -2.67], "Hf153": [-1.17, 3.18, 0.22], "O108": [-0.38, -0.89, 3.15], "O77": [-1.1, 1.57, -3.03], "O211": [-2.97, 0.31, 2.16], "O229": [2.14, 1.51, 2.55], "O213": [1.7, 1.16, -3.3], "O82": [2.42, -2.9, -0.74], "O205": [3.25, 2.26, -0.1], "Hf158": [0.7, 2.78, -2.86], "O133": [-2.38, -2.29, 2.3], "Hf179": [1.67, -0.16, 3.68], "O219": [-2.5, -1.95, -2.49], "O94": [1.51, 3.66, 1.54], "Hf156": [4.18, 0.51, -0.81], "O251": [-0.09, -3.92, -2.27], "O136": [-1.06, -0.51, -4.51], "Hf144": [-0.99, -4.64, 1.13], "Hf166": [-4.67, -0.57, 1.3], "O196": [2.11, 4.3, -2.15], "Hf176": [4.24, -2.57, -3.2], "O210": [0.69, 1.32, -5.76], "O198": [1.67, -0.58, 6.65], "Hf150": [3.15, 5.14, -4.24], "Zn37": [0.83, 0.35, -7.68], "O241": [4.3, -2.31, -6.68], "Ga9": [4.94, -2.55, -8.8]}}, "other_routes_in_r²SCAN": ["Its top lies 1.59 eV under the given one's, and in it O194–H265 also forms."], "run_times": ["r²SCAN relaxation in our DFT code (263 atoms): 108 s on 16 vCPUs (AMD EPYC).", "r²SCAN single point with a search for lower states in our DFT code, 6 runs (262 to 264 atoms): 173 to 930 s each on 32 vCPUs (AMD EPYC).", "sketches of the reaction's routes from a model of springs, 2 runs: 5 to 7 s each on 2 vCPUs (AMD EPYC).", "searches for saddles and their ends with a learned potential, and not DFT, 2 runs (264 atoms): 54 to 55 s each on one shared H100.", "r²SCAN single point in our DFT code, 4 runs (264 atoms): 74 to 143 s each on 16 vCPUs (AMD EPYC).", "r²SCAN relaxation of a reaction's end in our DFT code, 9 runs (262 to 264 atoms): 162 to 851 s each on 16 vCPUs (AMD EPYC, Intel Xeon).", "search of the reaction's routes with the learned potential PET-MAD, 2 runs (264 atoms): 1,436 to 1,738 s each on 16 vCPUs (AMD EPYC).", "r²SCAN elastic band in our DFT code, 3 runs (264 atoms): 642 to 2,167 s each on 32 vCPUs (AMD EPYC).", "HSE06 single point with a search for lower states in our DFT code, 6 runs (262 to 264 atoms): 61 to 117 s each on one H200.", "HISS single point with a search for lower states in our DFT code, 6 runs (262 to 264 atoms): 78 to 125 s each on one H200.", "RPBE single point with a search for lower states in our DFT code, 6 runs (262 to 264 atoms): 88 to 386 s each on 32 vCPUs (AMD EPYC).", "r²SCAN+rVV10 single point with a search for lower states in our DFT code, 6 runs (262 to 264 atoms): 107 to 457 s each on 32 vCPUs (AMD EPYC, Intel Xeon).", "r²SCAN displacements of hydrogen in our DFT code, 3 runs (264 atoms): 470 to 763 s each on 16 vCPUs (AMD EPYC)."]}